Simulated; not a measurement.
{"formula": "ZrTaO4", "space_group": "P2_1/c", "property": "Raman spectrum", "method": {"name": "harmonic modes at Γ, from force constants by displacements in r²SCAN", "program": "The DFT code, with our own scripts for the modes and their symmetries", "known_error": "In our tests on 8 metals, half of 23 measured Raman lines were met within 2.1%, but three were 13 to 15% off."}, "notes": ["Only a few kinds of bond are examined in naming a mode's motion, so it may also stretch others.", "The lines' areas aren't calculated.", "Scattering by magnons is left out.", "The k-points can move a metal's low modes far: in our tests a denser mesh raised one by half in one metal, and made a large imaginary one real in another.", "Wavevectors q are in the reciprocal axes of the conventional cell.", "The values leave out spin–orbit coupling.", "The remaining notes are on the crystal's structure and ground state.", "Without a U, r²SCAN can turn an insulating oxide or halide with moments into a metal.", "r²SCAN can give a metal moments that are too large, or that the real one lacks, and can choose the wrong order."], "caution": "Some of these results are doubtful; see the notes after them.", "values": {"lines_allowed_by_symmetry": 12, "strongest_line_cm-1": null, "strongest_line_percent_of_area": null, "strongest_line_efficiency_1e-9_per_cm_per_sr": null, "total_efficiency_1e-9_per_cm_per_sr": null, "lines": [{"frequency_cm-1": 135, "symmetry": "Ag", "kinetic_energy_and_motion": "O 100%"}, {"frequency_cm-1": 228, "symmetry": "Ag", "kinetic_energy_and_motion": "O 100%"}, {"frequency_cm-1": 236, "symmetry": "Bg", "kinetic_energy_and_motion": "O 100%"}, {"frequency_cm-1": 382, "symmetry": "Bg", "kinetic_energy_and_motion": "O 100%"}, {"frequency_cm-1": 384, "symmetry": "Ag", "kinetic_energy_and_motion": "O 100%; stretches Zr–O"}, {"frequency_cm-1": 389, "symmetry": "Bg", "kinetic_energy_and_motion": "O 100%"}, {"frequency_cm-1": 439, "symmetry": "Ag", "kinetic_energy_and_motion": "O 100%; stretches Zr–O"}, {"frequency_cm-1": 471, "symmetry": "Bg", "kinetic_energy_and_motion": "O 100%; stretches Ta–O and Zr–O"}, {"frequency_cm-1": 523, "symmetry": "Ag", "kinetic_energy_and_motion": "O 100%; stretches Ta–O"}, {"frequency_cm-1": 547, "symmetry": "Bg", "kinetic_energy_and_motion": "O 100%; stretches Ta–O"}, {"frequency_cm-1": 611, "symmetry": "Bg", "kinetic_energy_and_motion": "O 100%; stretches Zr–O and Ta–O"}, {"frequency_cm-1": 638, "symmetry": "Ag", "kinetic_energy_and_motion": "O 100%; stretches Ta–O and Zr–O"}], "optical_modes_by_where_symmetry_allows_them": {"Raman": "6Ag + 6Bg", "infrared": "11Au + 10Bu"}}, "structure": {"cell": {"a": 5.774, "b": 4.85, "c": 5.79, "beta": 114.03}, "sites": [["Zr", "2a", 0, 0, 0], ["Ta", "2d", 0.5, 0, 0.5], ["O", "4e", 0.1616, 0.1907, 0.3621], ["O", "4e", 0.3631, 0.7092, 0.6654]], "relaxed_in": "r²SCAN", "starting_structure": "a calculated one from the Alexandria database"}, "ground_state": {"method": "r²SCAN", "program": "dft", "energy_above_hull_meV_per_atom": 117, "magnetic_order": "ferromagnetic", "kind_of_order_is_decided_in_this_method": false}, "notes_on_the_results": {"notes": ["In r²SCAN the crystal has no gap, so any laser would be in resonance.", "Its harmonic spectrum, by frozen waves, has a mode of 130i cm⁻¹ at q = (1/2, 0, 0). Harmonic force constants are symmetric, but those from this crystal's frozen waves depart from that by up to 0.74 eV/Å², where under 0.01 is usual. So the waves' forces are unsound, perhaps because the electrons didn't keep one state as the atoms moved, and they don't show whether the crystal would distort. The same may have spoilt the numbers here. r²SCAN can invent an imaginary mode in a magnetic metal: in our test it gave a stable ferromagnet (hcp Co) a large one, in two programs.", "The remaining notes are on the crystal's structure and ground state.", "The magnetic order is undecided, since the lowest states are too close to rank with confidence."]}, "run_times": {"this_property": ["r²SCAN finite-difference Γ-point phonons with their ground state (12 atoms, 576 k-points, spin-polarised): 26 min on 16 vCPUs (Intel Xeon)."]}}